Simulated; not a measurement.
{"formula": "BeSiN2", "space_group": "Pna2_1", "property": "relaxed structure and ground state", "method": {"name": "rVV10", "program": "VASP 6.6.1", "in_general": "The crystal is relaxed with density functional theory in VASP, a plane-wave PAW code, using rVV10, a nonlocal van der Waals functional, with spin. DFT starts from a learned potential's guess (PET-MAD or PET-OMat) where that lies near the starting structure, and from the starting structure too where the guess goes far. A few collinear magnetic orders are tried wherever a moment survives, and the relaxation keeps the starting symmetry unless such an order lowers it. All this is at 0 K, for perfectly ordered crystals, without zero-point energy, spin–orbit coupling or a Hubbard U. VASP gives the energies, forces and stresses, and our own optimiser moves the atoms and the cell, with the stress corrected for the finite cutoff."}, "structure": {"cell": {"a": 5.015, "b": 5.792, "c": 4.722}, "sites": [["Be", "4a", 0.0829, 0.1253, 0], ["Si", "4a", 0.0853, 0.625, -0.0001], ["N", "4a", 0.0843, 0.1276, 0.379], ["N", "4a", 0.0793, 0.6226, 0.3745]], "relaxed_in": "rVV10", "starting_structure": "a measured one from the Crystallography Open Database", "before_relaxation": {"space_group": "Pna2_1", "cell": {"a": 4.977, "b": 5.747, "c": 4.674}, "sites": [["Be", "4a", 0.083, 0.125, 0], ["Si", "4a", 0.083, 0.625, 0], ["N", "4a", 0.083, 0.125, 0.376], ["N", "4a", 0.083, 0.625, 0.376]]}}, "values": {"volume_Å3_per_atom": 8.57, "density_g_per_cm3": 3.15, "formation_energy_eV_per_atom": -1.259, "band_gap_eV": 5.29, "least_direct_gap_eV": 5.44, "magnetic_order": "none"}, "measured": ["Measured at an unlisted temperature: a = 4.977 Å, b = 5.747 Å and c = 4.674 Å (Eckerlin, Zeitschrift für anorganische und allgemeine Chemie 353, 225, 1967; COD 1535904). The relaxed volume is 2.6% larger. In the measured cell, the relaxed fractional coordinates put every atom within 0.03 Å of its measured place."], "notes_on_the_results": {"notes": ["Relaxed BeSiN₂: space group Pna2_1, 16 atoms in the primitive cell, 8.57 Å³ per atom, 3.15 g/cm³", "Neighbours: Be has 4 N (1 at 1.77, 1 at 1.78 and 2 at 1.79 Å) [BeN₄ tetrahedron]. Si has 4 N (1 at 1.75, 2 at 1.76 and 1 at 1.77 Å) [SiN₄ tetrahedron]. N1 has 2 Si at 1.75 and 1.76 Å and 2 Be at 1.78 and 1.79 Å. N2 has 2 Si at 1.76 and 1.77 Å and 2 Be at 1.77 and 1.79 Å. The shortest Be–Si distance is 2.89 Å, Be–Be 2.89 Å and Si–Si 2.90 Å.", "Formation energy: −1.259 eV per atom, from hcp Be (space group P6_3/mmc), Si (space group Fd-3m) and N₂ molecules.", "Magnetism: no moments survive from a start with parallel spins.", "Band gap (rVV10): 5.29 eV, indirect, from Γ to a point near k = (0, 0.35, 0). The least direct gap is 5.44 eV, at a point near k = (0, 0.28, 0). Here k is in the reciprocal axes of the conventional cell."]}, "run_times": {"this_calculation": ["VASP, rVV10 single point, 2 runs (16 atoms): 35 s (150 k-points) and 51 s (36 k-points, spin-polarised, light settings) on 32 vCPUs (AMD EPYC).", "The learned potential PET-OMat, finite-difference Hessian to precondition DFT's relaxation (16 atoms): 17 s on 4 vCPUs (AMD EPYC).", "VASP, rVV10 relaxation (16 atoms, 36 k-points, 3 steps): 52 s on 32 vCPUs (AMD EPYC).", "VASP, rVV10 single point with band energies (16 atoms, 72 k-points, bands at 133 k-points): 57 s on 32 vCPUs (AMD EPYC).", "Together these used 1.8 vCPU-hours."]}}